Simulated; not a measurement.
{"formula": "LaNi2GeP", "space_group": "I4mm", "property": "relaxed structure and formation energy", "method": {"name": "r²SCAN", "program": "dft", "known_error": "On compounds other than oxides and halides in our tests, it missed measured formation enthalpies by 0.06 eV per atom and volumes by 1.6% on average. Its competing phases and elements may have used any of our builds. Put on one zero, their energies agreed within 0.13 meV per atom in nine of ten, but about one magnetic run in fifty ended in another state."}, "notes": ["A learned potential took the relaxation's first steps, and DFT finished it. No distortion of lower symmetry was looked for, except any that an order of spins or orbitals brings, so the crystal may be unstable against one.", "The hull is built from a list of measured and predicted phases of these elements, in the same method. Most of those were relaxed by a learned potential and then loosely by DFT, which in a few left the potential's cell as it was.", "In our tests the cohesive energies of 22 transition metals missed by 0.4 eV per atom on average, and a compound carries its elements' errors in proportion.", "The states at the Fermi level are averaged over about 0.1 eV.", "The relaxed crystal is itself among the listed phases, one from the Materials Project."], "values": {"formation_energy_eV_per_atom": -0.893, "energy_above_hull_meV_per_atom": 30, "cohesive_energy_eV_per_atom": 4.99, "band_gap_eV": 0.0, "states_at_fermi_level_per_eV_per_atom": 0.48, "unenhanced_sommerfeld_coefficient_mJ_per_K2_per_mol_of_atoms": 1.14, "density_g_per_cm3": 7.32, "volume_Å3_per_atom": 16.34, "magnetic_order": "none", "dimensions_of_bonding": 3, "is_polar": true, "nearest_neighbours_Å": {"Ni–P": 2.29, "Ni–Ge": 2.37, "La–Ni": 3.13}, "neighbours": {"La": "8 Ni (4 at 3.13 and 4 at 3.26 Å), 4 Ge at 3.17 Å and 4 P at 3.18 Å [1 more P at 3.58 Å]", "Ni": "2 P at 2.29 Å, 2 Ge at 2.37 Å, 4 Ni at 2.88 Å and 4 La (2 at 3.13 and 2 at 3.26 Å)", "Ge": "4 Ni at 2.37 Å, 1 P at 2.66 Å and 4 La at 3.17 Å [1 more La at 3.59 Å]", "P": "4 Ni at 2.29 Å, 1 Ge at 2.66 Å and 4 La at 3.18 Å"}, "lowest_mixture_of_other_formulas": [{"formula": "LaNi5P3", "space_group": "Cmcm", "share_of_atoms": 0.45, "formation_energy_eV_per_atom": -0.864, "structure_is_from": "the Materials Project"}, {"formula": "LaNi2Ge2", "space_group": "I4/mmm", "share_of_atoms": 0.25, "formation_energy_eV_per_atom": -0.701, "structure_is_from": "the Materials Project"}, {"formula": "LaNiGe2", "space_group": "Cmcm", "share_of_atoms": 0.2, "formation_energy_eV_per_atom": -0.809, "structure_is_from": "the Materials Project"}, {"formula": "LaP", "space_group": "Fm-3m", "share_of_atoms": 0.1, "formation_energy_eV_per_atom": -1.823, "structure_is_from": "the Materials Project"}], "energy_above_that_mixture_meV_per_atom": 15}, "structure": {"cell": {"a": 4.075, "c": 9.839}, "sites": [["La", "2a", 0, 0, 0], ["Ni", "4b", 0, 0.5, 0.2416], ["Ge", "2a", 0, 0, 0.3652], ["P", "2a", 0, 0, 0.636]], "relaxed_in": "r²SCAN", "before_relaxation": {"source": "a calculated one from the Materials Project", "space_group": "I4mm", "cell": {"a": 4.097, "c": 9.887}, "sites": [["La", "2a", 0, 0, 0], ["Ni", "4b", 0, 0.5, 0.2415], ["Ge", "2a", 0, 0, 0.3685], ["P", "2a", 0, 0, 0.633]]}}, "notes_on_the_results": {"notes": ["Through its 4 P, La shares edges with 4 La, and corners with 4 La (La–P–La 130°). That count leaves out Ni and Ge.", "The formation energy is relative to double hcp La, ferromagnetic fcc Ni, diamond Ge and black P (measured enthalpies usually start from red P or else from white P, which lies higher).", "The crystal lies 30 meV per atom above another structure of this formula, one from OQMD in space group P4/nmm. That structure has a formation energy of −0.923 eV per atom and 16.0 Å³ per atom, and is listed with 10 atoms in its primitive cell. On its own mesh of k-points, that structure's gap is zero in r²SCAN.", "No lower state came from starting with parallel or opposed spins."]}, "run_times": {"relaxation_and_ground_state": ["r²SCAN single point, 13 runs: from 7 s (5 atoms, 432 k-points, light settings) to 30 s (10 atoms, 216 k-points, spin-polarised, light settings) on 4 vCPUs (Intel Xeon), summing to 3.0 min.", "r²SCAN relaxation, 2 runs (5 atoms): 11 s (512 k-points, 5 steps) and 19 s (1,125 k-points, 4 steps) on 4 vCPUs (Intel Xeon).", "r²SCAN single point with band energies (5 atoms, 512 k-points, bands at 284 k-points): 11 s on 4 vCPUs (AMD EPYC 9R45).", "Together these used 15 vCPU-minutes."]}}